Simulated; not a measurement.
{"formula": "Rb4AgCu3F12", "space_group": "I4/mmm", "property": "magnetic ground state among collinear orders", "method": {"name": "r²SCAN+U (U = 3 eV on Cu)", "program": "dft", "known_error": "It can choose the wrong order, or give one to a crystal that really has none, and on three antiferromagnets of divalent Cu in our tests, r²SCAN with a U made the strongest coupling 1.3 to 1.9 times the measured one. Its competing phases and elements may have used any of our builds. Put on one zero, their energies agreed within 0.13 meV per atom in nine of ten, but about one magnetic run in fifty ended in another state."}, "notes": ["The moments are spins alone, and a site's is that within a sphere whose radius is about 0.4 of its atom's shortest bond.", "A label such as Cu2 counts that element's sites, in the structure's order.", "Where Cu is beyond divalent, the gap and the moments can be false: r²SCAN with a U gave both to LaCuO₃, whose films are paramagnetic metals (Wang et al., arXiv:2504.07369, 2025).", "With a U, an order of the d orbitals can distort a crystal far more than it really does."], "caution": "Some of these results are doubtful; see the notes after them.", "structure": {"cell": {"a": 8.392, "c": 8.286}, "sites": [["Rb", "8f", 0.25, 0.25, 0.25], ["Ag", "2a", 0, 0, 0], ["Cu", "2b", 0, 0, 0.5], ["Cu", "4c", 0, 0.5, 0], ["F", "4d", 0, 0.5, 0.25], ["F", "4e", 0, 0, 0.2469], ["F", "8i", 0.2773, 0, 0], ["F", "8j", 0.2685, 0.5, 0]], "relaxed_in": "r²SCAN+U (U = 3 eV on Cu)", "starting_structure": "a calculated one from the Alexandria database"}, "values": {"magnetic_order": "antiferromagnetic", "kind_of_order_is_decided_in_this_method": true, "net_moment_μB_per_formula_unit": 0.0, "site_moments_μB": {"Ag": [0.41, -0.41], "Cu2": [0.78, -0.78], "Cu1": [0.89, -0.89], "F4": [0.06, -0.06], "F2": [0.11, -0.11]}, "list_of_orders": [{"order": "the ground state's order (spins opposed in none of the Ag–Cu1 pairs at 4.15 Å, all of the Cu2–Cu2 pairs at 4.15 Å, all of the Ag–Cu2 pairs at 4.19 Å and all of the Ag–Cu1 pairs at 5.93 Å)", "energy_meV_per_magnetic_atom": -47}, {"order": "spins opposed in none of the Ag–Cu1 pairs at 4.15 Å, none of the Cu2–Cu2 pairs at 4.15 Å, all of the Ag–Cu2 pairs at 4.19 Å and none of the Ag–Cu1 pairs at 5.93 Å", "energy_meV_per_magnetic_atom": -39}, {"order": "spins opposed in none of the Ag–Cu1 pairs at 4.15 Å, all of the Cu2–Cu2 pairs at 4.15 Å, half of the Ag–Cu2 pairs at 4.19 Å and none of the Ag–Cu1 pairs at 5.93 Å", "energy_meV_per_magnetic_atom": -32}, {"order": "spins opposed in all of the Ag–Cu1 pairs at 4.15 Å, all of the Cu2–Cu2 pairs at 4.15 Å, all of the Ag–Cu2 pairs at 4.19 Å and none of the Ag–Cu1 pairs at 5.93 Å", "energy_meV_per_magnetic_atom": -14.2}, {"order": "parallel spins", "energy_meV_per_magnetic_atom": 0}, {"order": "Ag opposed to Cu (spins opposed in all of the Ag–Cu1 pairs at 4.15 Å, none of the Cu2–Cu2 pairs at 4.15 Å, all of the Ag–Cu2 pairs at 4.19 Å and all of the Ag–Cu1 pairs at 5.93 Å)", "energy_meV_per_magnetic_atom": 1.4}]}, "ground_state": {"method": "r²SCAN+U", "program": "dft", "energy_above_hull_meV_per_atom": 10}, "notes_on_the_results": {"notes": ["By their coarse meshes of k-points, the list's energies can be several meV off.", "The crystal's relaxation began in space group Im-3m with 20 atoms in the primitive cell, and didn't keep that symmetry.", "Spins are opposed in all of the Cu2–Cu2 pairs at 4.14 Å and in none of the Cu1–Cu2 pairs at 4.20 Å. The spins form alternating (001) layers, 4.1 Å apart. In the usual cubic axes of the undistorted crystal, they are (100) layers. The pairs that F bridges at over 140° are Ag–F–Cu at 4.14 Å (180°) and 4.20 Å (180°), 2/3 opposed; and Cu–F–Cu at 4.14 Å (180°) and 4.20 Å (180°), 1/3 opposed.", "This is the lowest state found from 15 collinear starts. The list's distances and energies, per Cu, are from rougher runs with fewer k-points, on the structure relaxed from parallel spins. With the two compared states relaxed and with the full k-points, this state lies 47 meV per Cu below parallel spins. The list leaves out further states, from −31 up.", "The electrons with a U may settle in several states, and this is the lowest that a search found in this cell. The orbitals with a U have less symmetry than the starting structure, and the atoms were free to follow.", "The crystal has moments on Ag, which has no U, and in our tests on such compounds the gap in r²SCAN+U was typically a third of HSE06's."]}}